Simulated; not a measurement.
{"formula": "Sr2CoO3Cl", "space_group": "P2_1/m", "property": "Bader charges", "method": {"name": "r²SCAN+U (U = 2.3 eV on Co), with Bader's analysis of the density", "program": "our DFT code", "known_error": "In our tests on over 100 crystals, our DFT code's and VASP's mean charges of an element differed by 0.01 e in the median, and by about 0.3 e at most, in perchlorates, where our DFT code's match a calculation with all the electrons."}, "notes": ["A Bader charge is not an oxidation state: in a salt it's usually smaller, and in an alloy it also counts how the atoms share the space.", "Our own script averages the atoms' charges, and gives any maximum of the density on a bond between two like atoms of a non-metal or metalloid to those atoms.", "The remaining notes are on the crystal's structure and ground state.", "A real form can lie above another if it is made at high pressure or temperature. DFT can also misrank two forms, as r²SCAN puts rutile above anatase, and hcp Co above bcc.", "In our tests on oxides, the gap in r²SCAN with a U missed measured ones by 0.5 eV on average, and was about as often too wide as too narrow.", "r²SCAN+U can choose the wrong magnetic order, or give one to a crystal that really has none.", "With a U, an order of the d orbitals can distort a crystal far more than it really does."], "values": {"mean_charges_e": {"Sr": 1.6, "Co": 1.6, "O": -1.33, "Cl": -0.82}, "mean_basin_volumes_Å3": {"Sr": 16.4, "Co": 8.2, "O": 13.7, "Cl": 27.7}}, "structure": {"cell": {"a": 3.866, "b": 3.973, "c": 14.305, "beta": 90.62}, "sites": [["Sr", "2e", 0.2423, 0.25, 0.342], ["Sr", "2e", 0.2432, 0.25, 0.0987], ["Co", "2e", 0.2637, 0.25, 0.797], ["O", "2e", 0.2387, 0.25, 0.9258], ["O", "2e", 0.7365, 0.25, 0.2252], ["O", "2e", 0.7548, 0.25, 0.7702], ["Cl", "2e", 0.2532, 0.25, 0.5771]], "relaxed_in": "r²SCAN+U (U = 2.3 eV on Co)", "starting_structure": "a measured one from the Crystallography Open Database"}, "ground_state": {"method": "r²SCAN+U", "program": "our DFT code", "energy_above_hull_meV_per_atom": 7, "magnetic_order": "antiferromagnetic"}, "notes_on_the_results": {"notes": ["The remaining notes are on the crystal's structure and ground state.", "The crystal's relaxation began in space group P4/nmm with 14 atoms in the primitive cell, and didn't keep that symmetry.", "The crystal lies 7 meV per atom above another structure of this formula, one from our own calculations in space group Ibca."]}, "run_times": {"this_property": ["Our DFT code, r²SCAN+U single point with Bader charges (28 atoms, 100 k-points, spin-polarised): 87 s on 16 vCPUs (AMD EPYC)."]}}